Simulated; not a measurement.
{"formula": "Ba2MgTeO6", "space_group": "Fm-3m", "property": "orbital make-up of the electronic states", "method": {"name": "r²SCAN, with Löwdin's projections of the states", "program": "our DFT code", "known_error": "In our tests on 61 crystals, our DFT code and VASP agreed within 0.05 eV on a centre and 1 point on a share nine times in ten, but another choice of orbitals often changes a share by 10 to 60% of itself, and typically moves a centre by 0.1 eV, or by 0.3 for an early metal's d and 0.7 for a metal's p."}, "notes": ["Our DFT code projects the states on free atoms' orbitals, made orthogonal by Löwdin's method, and our own script averages over energy, so counts and shares are approximate.", "A shell's centre is the mean energy of the middle 80% of its filled states, over all its element's atoms, and its marks are the means around their 10% and 90% points. Its count includes its share of the bonds, so a formally empty shell has one too.", "What a shell has below the lowest energy that is counted, as in the 2s bands of N, O and F, is left out, so its count can be short.", "Energies are from the valence-band top, and states are counted down to −12 eV, or −17 for Ba 5p and Te 5s. A shell may have gaps between its marks, so its centre is a mean and needn't be a level. Weight in a distant band can pull a mark far out, and the centre too.", "The shares of the highest filled and the lowest empty state are means over any states that are degenerate with them. Those within 0.3 eV can differ, since a flatter band nearby can outweigh that state.", "The rest of the states lies in shells that aren't named, such as most elements' outer s, or in no orbital, as between the atoms. At the lowest empty state it is so large that the named shells are a poor description. Most metals' empty p shells aren't projected on, so their neighbours' counts and shares take in part of that weight.", "The empty d shell of Ba is projected on for the shares, and not for the counts.", "The d shell of Ba is wide enough to take in part of the neighbours' states, so its weight in the filled states can be too high.", "These states are calculated without spin–orbit coupling, which would split Ba 5p and Te 5p.", "The remaining notes are on the crystal's structure and ground state.", "The gap in r²SCAN is typically 20 to 30% too narrow, by our tests."], "structure": {"cell": {"a": 8.138}, "sites": [["Ba", "8c", 0.25, 0.25, 0.25], ["Mg", "4a", 0, 0, 0], ["Te", "4b", 0.5, 0.5, 0.5], ["O", "24e", 0.2617, 0, 0]], "relaxed_in": "r²SCAN", "starting_structure": "a calculated one from the Materials Cloud three-dimensional crystals database, as copied in the data set Massive Atomic Diversity"}, "values": {"filled_shells": {"Ba 5p": {"electrons_per_atom": 5.9, "centre_eV": -10.12, "lower_mark_eV": -10.4, "upper_mark_eV": -8.7}, "Te 5s": {"electrons_per_atom": 0.7, "centre_eV": -9.1, "lower_mark_eV": -10.1, "upper_mark_eV": -8.8}, "Te 5p": {"electrons_per_atom": 1.2, "centre_eV": -5.07, "lower_mark_eV": -5.7, "upper_mark_eV": -4.2}, "O 2p": {"electrons_per_atom": 5.3, "centre_eV": -1.92, "lower_mark_eV": -5.5, "upper_mark_eV": -0.5}}, "shares_within_0.3_eV_of_the_valence_band_top_percent": {"O 2p": 97, "Ba 5d": 2, "the rest": 1}, "shares_within_0.3_eV_of_the_conduction_band_bottom_percent": {"O 2p": 31, "Te 5s": 29, "the rest": 39}, "shares_of_the_highest_filled_state_percent": {"O 2p": 99, "the rest": 1}, "shares_of_the_lowest_empty_state_percent": {"Te 5s": 29, "O 2p": 28, "the rest": 43}}, "ground_state": {"method": "r²SCAN", "program": "our DFT code", "energy_above_hull_meV_per_atom": 0, "magnetic_order": "none"}, "notes_on_the_results": {"notes": ["The highest energy at which Ba 5p holds most of the states is −9.77 eV, with no empty range between that and the next filled states."]}, "run_times": {"this_property": ["Our DFT code, r²SCAN single point with density of states, 2 runs (10 atoms, 6×6×6 k-mesh, 12×12×12 k-mesh for the density of states): 3 to 4 s each on 16 vCPUs (AMD EPYC).", "Of these, the runs added for the analysis of the shells used 64 vCPU-seconds.", "Of these, the runs added for the analysis of the band edges used 48 vCPU-seconds."]}}